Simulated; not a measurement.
{"formula": "Er2Zn(SO4)2(TeO3)2", "space_group": "P-1", "property": "electric field gradients and quadrupole couplings", "method": {"name": "r²SCAN", "program": "our DFT code", "known_error": "In our tests on 74 crystals, 83 quadrupole couplings of various elements lay typically 10% from the measured ones, and within 25% four times in five, though small ones can be far off."}, "notes": ["The gradients are for atoms at rest. Vzz is the tensor's principal value of largest size. A coupling is the size of eQVzz/h, for the isotope's tabulated quadrupole moment Q (Stone, IAEA, INDC(NDS)-0833, 2021). A site's number counts its element's sites in the structure's order.", "Spin–orbit coupling is left out, which can move the gradients at and beside Te. In our tests it moved some heavy elements' by next to nothing, and Bi's in Bi₂Se₃ by over half.", "Any hyperfine field from the 4f moments of Er is left out.", "The remaining notes are on the crystal's structure and ground state.", "Er is calculated as trivalent, with its 4f electrons held in the core, so their moment and levels are left out. Its PAW file is pslibrary's, regenerated with an added f projector that was set by agreement with VASP.", "The gap in r²SCAN is usually too narrow, but the 4f levels that are left out, above all Pr's and Tb's, can really lie inside a wide gap, and make the real one narrower still.", "The ground state's values with spin–orbit coupling are our DFT code's without it, plus the changes that VASP finds in r²SCAN, since our DFT code can't add it with our PAW files that hold 4f electrons in the core."], "structure": {"cell": {"a": 5.221, "b": 7.757, "c": 8.036, "alpha": 64.29, "beta": 73.23, "gamma": 85.42}, "sites": [["Er", "2i", 0.0774, 0.2521, 0.5178], ["Zn", "1a", 0, 0, 0], ["Te", "2i", 0.4848, 0.7249, 0.1632], ["S", "2i", 0.2411, 0.7542, 0.7475], ["O", "2i", 0.1079, 0.5919, 0.7502], ["O", "2i", 0.1349, 0.7699, 0.9304], ["O", "2i", 0.1788, 0.926, 0.5857], ["O", "2i", 0.2466, 0.559, 0.3967], ["O", "2i", 0.2486, 0.923, 0.1696], ["O", "2i", 0.2778, 0.1949, 0.7448], ["O", "2i", 0.4678, 0.2677, 0.2882]], "relaxed_in": "r²SCAN", "starting_structure": "a calculated one from the Materials Project"}, "values": {"sites": {"Er": {"Vzz_1e21_V_per_m2": null}, "Zn": {"Vzz_1e21_V_per_m2": -4.86, "asymmetry": 0.65, "Vzz_axis": "towards a neighbouring O", "isotope": "67Zn", "quadrupole_coupling_size_MHz": 14.3, "highest_NQR_line_MHz": 4.02}, "Te": {"Vzz_1e21_V_per_m2": -49.4, "asymmetry": 0.14}, "S": {"Vzz_1e21_V_per_m2": 1.63, "asymmetry": 0.71, "isotope": "33S", "quadrupole_coupling_size_MHz": 2.73, "highest_NQR_line_MHz": 1.48}, "O1": {"Vzz_1e21_V_per_m2": 12.7, "asymmetry": 0.16, "isotope": "17O", "quadrupole_coupling_size_MHz": 7.87, "highest_NQR_line_MHz": 2.35}, "O2": {"Vzz_1e21_V_per_m2": 13.6, "asymmetry": 0.17, "isotope": "17O", "quadrupole_coupling_size_MHz": 8.41, "highest_NQR_line_MHz": 2.51}, "O3": {"Vzz_1e21_V_per_m2": 13.1, "asymmetry": 0.2, "isotope": "17O", "quadrupole_coupling_size_MHz": 8.1, "highest_NQR_line_MHz": 2.41}, "O4": {"Vzz_1e21_V_per_m2": 10.1, "asymmetry": 0.09, "isotope": "17O", "quadrupole_coupling_size_MHz": 6.24, "highest_NQR_line_MHz": 1.87}, "O5": {"Vzz_1e21_V_per_m2": 10.0, "asymmetry": 0.28, "isotope": "17O", "quadrupole_coupling_size_MHz": 6.22, "highest_NQR_line_MHz": 1.84}, "O6": {"Vzz_1e21_V_per_m2": 9.88, "asymmetry": 0.6, "isotope": "17O", "quadrupole_coupling_size_MHz": 6.11, "highest_NQR_line_MHz": 1.73}, "O7": {"Vzz_1e21_V_per_m2": 13.7, "asymmetry": 0.1, "isotope": "17O", "quadrupole_coupling_size_MHz": 8.48, "highest_NQR_line_MHz": 2.54}}}, "ground_state": {"method": "r²SCAN", "program": "our DFT code", "energy_above_hull_meV_per_atom": 0, "magnetic_order_without_4f_moments": "none"}, "notes_on_the_results": {"notes": ["In 10²¹ V/m², Vzz comes out as −5.77 (asymmetry 0.78) at Er. That isn't given as a value, since the 4f electrons are frozen as a round shell, which leaves out their own gradient."]}, "run_times": {"this_property": ["Our DFT code, r²SCAN single point with electric field gradients (21 atoms, 175 k-points): 17 s on 16 vCPUs (AMD EPYC)."]}}